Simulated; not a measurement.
{"defect": "N in place of Si", "place": "0.6 Å into the 4H-SiC from interface 2, the C face, (000-1), of 4H-SiC under SiO₂", "stack": "SiO₂ on the polar faces of 4H-SiC", "series": ["an impurity on one Si site of 4H-SiC (at atom Si28) in a stack of SiO₂ on the polar faces of 4H-SiC, by its element"], "model": "The clean cell has 282 atoms and is 11.1 × 11.1 Å in the plane. It repeats 15 Å of 4H-SiC and 11 Å of amorphous SiO₂, with no vacuum. In the plane the 4H-SiC has r²SCAN's lattice constant (a = 3.078 Å). The film is one small, fully bonded network of about 2.2 g/cm³, which stands in for the glass. Interface 1 has 11 Si–O bonds to the film, with one C adatom on three Si. Interface 2 has eight C–Si and three C–O bonds to the film. The cell is one of 48 networks that were annealed by switching bonds under a model of springs, with eight H atoms on chosen sorts of site. The learned potential PET-MAD relaxed the lowest, and r²SCAN chose among eight for a low energy, a clean gap, a small field in the channel and a usual density. The cell was aged until 47 anneals and pushes with PET-MAD proposed nothing that r²SCAN put 0.01 eV lower. r²SCAN then relaxed its atoms and its period. A real interface has many local structures, and this is only one.", "method": "Plane-wave PAW DFT in our DFT code, with waves that fade out about a cutoff of 510 eV and end at 561, the one k-point (¼, ¼, ¼) and 0.01 eV of Gaussian smearing. The meta-GGA r²SCAN and the screened hybrid HSE06 each relaxed all the atoms, at a fixed lattice. The learned potential PET-MAD, which knows no charge, relaxed 52 starts near this site and proposed 18 forms. Rough neutral single points, and then the relaxed states' orbitals, suggested which charges could be stable with the Fermi level between about -1.6 and 4.7 eV on HSE06's scale below. No charge past ±4 was tried, nor past ±2 in a cell that differs from the clean one only by an O atom or an added H. r²SCAN relaxed the likeliest forms, and some that were built by rule, with the charge +4, +3, +2, +1, 0, −1, −2 or −3. In each charge that it held, it also relaxed any new form among the lowest two that another learned potential found from those forms and 32 or more distortions. That search had two rounds, whose starts and forms are counted together, repeats included. The second had more and other distortions, and handed up to twice as many forms to r²SCAN. HSE06 relaxed the lowest of them and further starts, with the charge +3, +2, +1, 0, −1, −2 or −3. Each charge's lowest state was then solved again, in every functional, with a free spin and a search for lower electronic states. A charge counts only if it stays at the defect. Its periodic images are removed by this study's own solution of Komsa and Pasquarello's model, with a Gaussian charge and a fitted dipole between layers of calculated permittivity, lined up at the far atoms. As a check, HSE06 relaxed each state again in a cell of twice the area, without that search. A layer's band edges are calculated apart, in the same functional on a k-mesh, and lined up by the potential at its inner atoms. They are the bulk material's, and lack a thin layer's confinement, though a monolayer's are those of the lone sheet. A crystal's have r²SCAN's shift from spin–orbit coupling, which nothing else has, and a glass's lie in the tails of its bands. No energy has vibrations or temperature.", "known_errors": "Against 10 measured levels of dangling bonds at Si and SiC under SiO₂, HSE06 was 0.58 eV off on average (28% of the gap). That failed our check, as it did no better between like cases than predicting no change. On Si its +1/0 levels were on average 0.31 eV too low (28%), and its 0/−1 levels 0.13 eV too high (12%). On SiC those of a C adatom over a second-layer C, which may not be the measured centre, were 2.01 eV too high (62%). On the hollow site, which was tried afterwards, its +1/0 level was 0.43 eV too low (13%), and its 0/−1 level 0.92 eV too high (28%). Against 46 measured levels of main-group defects in bulk crystals, placed in the middle of such stacks' channels, HSE06 gave a value for 43, and was 0.13 eV off on average (7% of the gap). That missed our marks, but beat predicting no change between like cases. Against 24 measured levels of transition metals placed likewise, HSE06 was 0.18 eV off on average (13% of the gap). That passed our check. Against 9 measured levels in insulators, which are less surely assigned, HSE06 gave a value for 7, and was 0.54 eV off on average (8% of the insulator's calculated gap), mostly too low. That missed our marks, but beat predicting no change between like cases. Against 36 measured valence offsets at insulators, HSE06 was 0.73 eV off on average (36% of their size), mostly too low. That missed our marks, but beat predicting no change between like cases. HSE06's isotropic hyperfine couplings were a median of 22% from 9 measured ones. That missed our marks, but beat predicting no change between like cases. This stack's HSE06 barrier for holes from 4H-SiC into amorphous SiO₂, at its (0001) face, is 0.64 eV (23%) under the median of 4 laboratories' measurements, which span 1.1 eV. This stack's HSE06 barrier for electrons from the valence edge of 4H-SiC into amorphous SiO₂, at its (0001) face, is 0.72 eV (12%) under one laboratory's measurement. A 4×4 k-mesh moved r²SCAN's formation energies of seven defects by up to 0.03 eV (about 1%) in a stack on Si that is 12 Å wide, and a Si vacancy's by 0.18 eV (about 5%) in one of 11 Å. The search for forms had one round unless the method says two, and it can miss a lower one, above all in a glass. After one round, a harder search put some charge over 0.1 eV lower in r²SCAN in 18 of 70 random defects, by 0.55 eV on average (19% of those formation energies) and up to 1.3. After two, a third round did so in 8 of 50 others, by 0.47 eV on average (23% of those formation energies) and up to 1.0. A state with fewer than two unpaired electrons had our DFT code's light search for lower electronic states, and its standard one lowered none of 180 such states. In 139 defects, VASP's r²SCAN levels on the same structures differed by 0.02 eV on average (0.8% of the first layer's HSE06 gap).", "notes": ["In HSE06 these atoms have left their sites in the clean stack, by up to 2.4 Å: in charge +3 and +2, C14; in charge +1 and 0, N283 and C15; in charge −1, −2 and −3, N283 and C14. The energies and levels of such a charge include that rearrangement.", "In charge +2 it lies 2.0 Å into the 4H-SiC from interface 2, the C face, (000-1), of 4H-SiC under SiO₂.", "At a level outside the gap of 4H-SiC, one of the two charges would in time give its carrier to those bands. It stays at the defect here, since this thin cell's gap is wider or its own atoms hold it."], "conventions": "Edges, levels and orbitals count from each functional's own valence edge of 4H-SiC, where that layer comes nearest to the defect. A formation energy has the Fermi level there, and exchanges atoms with N₂ molecules and Si. A solid element has its r²SCAN structure, a dense k-mesh, and no spin unless it's Cr, Mn, Fe, Co or Ni. Atoms keep their numbers in the clean stack. The near atoms' places count from the defect's centre, with z across the layers. Each is at its periodic image nearest that, so a bond may cross the cell's edge. An IAO charge is an atom's charge in our DFT code's intrinsic atomic orbitals. A distortion includes any shift of whole layers against each other, which so small a cell can exaggerate.", "the_site_in_the_clean_stack_in_HSE06": {"atoms": [{"atom": "Si28", "bonds_angstrom": ["C 1.874", "C 1.875", "C 1.882", "C 1.907"], "bond_angles_degrees": [106.0, 107.9, 110.0, 110.2, 110.8, 112.0], "iao_charge": 1.06}]}, "band_edges_eV": {"HSE06": {"4H-SiC": {"valence": 0.0, "conduction": 3.13}, "amorphous SiO₂": {"valence": -2.35, "conduction": 5.12}}, "HISS": {"4H-SiC": {"valence": 0.0, "conduction": 3.67}, "amorphous SiO₂": {"valence": -2.67, "conduction": 5.87}}, "TASK": {"4H-SiC": {"valence": 0.0, "conduction": 2.96}, "amorphous SiO₂": {"valence": -2.11, "conduction": 6.39}}, "r²SCAN": {"4H-SiC": {"valence": 0.0, "conduction": 2.6}, "amorphous SiO₂": {"valence": -1.92, "conduction": 4.44}}, "G₀W₀ from HSE06, in the bulk crystal, on HSE06's scale, with no like correction to the defect's levels": {"known_error": "G₀W₀'s edges aren't shown to be better than the hybrids'. It has no vertex terms or vibrations, its gap of Si is 1.41 eV, or 26% over the 1.12 measured at room temperature, and a start from r²SCAN made seven crystals' gaps 6 to 15% narrower.", "4H-SiC": {"valence": -0.68, "conduction": 3.01}}}, "lowest held charges as the Fermi level rises through the gap of 4H-SiC": {"HSE06": ["+1", "0", "−1"], "HISS": ["+1", "0", "−1"], "TASK": ["+1", "0", "−1"], "r²SCAN": ["+1", "0", "−1"]}, "charge_transition_levels": [{"charges": "+3/+2", "eV": {"HSE06": -1.39, "HISS": -1.22, "TASK": -1.71, "r²SCAN": -1.77}, "against 4H-SiC": {"under the valence edge": ["HSE06", "HISS", "TASK", "r²SCAN"]}, "in_HSE06": {"both_charges_can_be_the_lowest": true, "mass_weighted_distortion_angstrom_root_u": 6.7, "note": "The two charges differ in their bonds, so the distortion and any relaxation energy include that rebonding, which may have a barrier.", "from the edges of 4H-SiC, eV": {"over_valence": -1.39, "under_conduction": 4.53}, "from the edges of amorphous SiO₂, eV": {"over_valence": 0.96, "under_conduction": 6.51}, "at the fixed atoms of charge +3": {"vertical_level_eV": 0.97, "relaxation_energy_eV": 2.36}, "eV in a cell of twice the area": -1.43}}, {"charges": "+2/+1", "eV": {"HSE06": -0.74, "HISS": -0.54, "TASK": -1.34, "r²SCAN": -1.15}, "against 4H-SiC": {"under the valence edge": ["HSE06", "HISS", "TASK", "r²SCAN"]}, "in_HSE06": {"both_charges_can_be_the_lowest": true, "mass_weighted_distortion_angstrom_root_u": 16.3, "note": "The two charges differ in their bonds, so the distortion and any relaxation energy include that rebonding, which may have a barrier.", "from the edges of 4H-SiC, eV": {"over_valence": -0.74, "under_conduction": 3.87}, "from the edges of amorphous SiO₂, eV": {"over_valence": 1.61, "under_conduction": 5.86}, "at the fixed atoms of charge +2": {"vertical_level_eV": 1.15, "relaxation_energy_eV": 1.89}, "eV in a cell of twice the area": -0.86}}, {"charges": "+1/0", "eV": {"HSE06": 1.86, "HISS": 2.02, "TASK": 1.68, "r²SCAN": 1.47}, "against 4H-SiC": {"in the gap": ["HSE06", "HISS", "TASK", "r²SCAN"]}, "in_HSE06": {"both_charges_can_be_the_lowest": true, "mass_weighted_distortion_angstrom_root_u": 1.0, "from the edges of 4H-SiC, eV": {"over_valence": 1.86, "under_conduction": 1.27}, "from the edges of amorphous SiO₂, eV": {"over_valence": 4.21, "under_conduction": 3.26}, "at the fixed atoms of charge +1": {"vertical_level_eV": 2.31, "relaxation_energy_eV": 0.45}, "at the fixed atoms of charge 0": {"vertical_level_eV": 1.41, "relaxation_energy_eV": 0.45}, "eV in a cell of twice the area": 1.86}}, {"charges": "0/−1", "eV": {"HSE06": 2.55, "HISS": 3.08, "TASK": 2.15, "r²SCAN": 2.11}, "against 4H-SiC": {"in the gap": ["HSE06", "HISS", "TASK", "r²SCAN"]}, "in_HSE06": {"both_charges_can_be_the_lowest": true, "mass_weighted_distortion_angstrom_root_u": 17.6, "note": "The two charges differ in their bonds, so the distortion and any relaxation energy include that rebonding, which may have a barrier.", "from the edges of 4H-SiC, eV": {"over_valence": 2.55, "under_conduction": 0.58}, "from the edges of amorphous SiO₂, eV": {"over_valence": 4.91, "under_conduction": 2.56}, "at the fixed atoms of charge 0": {"vertical_level_eV": 3.62, "relaxation_energy_eV": 1.06}, "at the fixed atoms of charge −1": {"vertical_level_eV": 0.67, "relaxation_energy_eV": 1.89}, "eV in a cell of twice the area": 2.64}}, {"charges": "−1/−2", "eV": {"HSE06": 4.35, "HISS": 4.65, "TASK": 4.1, "r²SCAN": 3.8}, "against 4H-SiC": {"over the conduction edge": ["HSE06", "HISS", "TASK", "r²SCAN"]}, "in_HSE06": {"both_charges_can_be_the_lowest": false, "mass_weighted_distortion_angstrom_root_u": 3.5, "note": "The two charges differ in their bonds, so the distortion and any relaxation energy include that rebonding, which may have a barrier.", "from the edges of 4H-SiC, eV": {"over_valence": 4.35, "under_conduction": -1.21}, "from the edges of amorphous SiO₂, eV": {"over_valence": 6.7, "under_conduction": 0.77}, "at the fixed atoms of charge −2": {"vertical_level_eV": 3.0, "relaxation_energy_eV": 1.35}, "eV in a cell of twice the area": 4.35}}, {"charges": "−1/−3", "eV": {"HSE06": 4.19, "HISS": 4.58, "TASK": 3.92, "r²SCAN": 3.73}, "against 4H-SiC": {"over the conduction edge": ["HSE06", "HISS", "TASK", "r²SCAN"]}, "in_HSE06": {"both_charges_can_be_the_lowest": true, "mass_weighted_distortion_angstrom_root_u": 4.3, "note": "The two charges differ in their bonds, so the distortion and any relaxation energy include that rebonding, which may have a barrier.", "from the edges of 4H-SiC, eV": {"over_valence": 4.19, "under_conduction": -1.06}, "from the edges of amorphous SiO₂, eV": {"over_valence": 6.55, "under_conduction": 0.92}, "eV in a cell of twice the area": 4.18}}, {"charges": "−2/−3", "eV": {"HSE06": 4.04, "HISS": 4.5, "TASK": 3.74, "r²SCAN": 3.66}, "against 4H-SiC": {"over the conduction edge": ["HSE06", "HISS", "TASK", "r²SCAN"]}, "in_HSE06": {"both_charges_can_be_the_lowest": false, "mass_weighted_distortion_angstrom_root_u": 1.5, "note": "The two charges differ in their bonds, so the distortion and any relaxation energy include that rebonding, which may have a barrier.", "from the edges of 4H-SiC, eV": {"over_valence": 4.04, "under_conduction": -0.9}, "from the edges of amorphous SiO₂, eV": {"over_valence": 6.39, "under_conduction": 1.08}, "at the fixed atoms of charge −3": {"vertical_level_eV": 2.99, "relaxation_energy_eV": 1.05}, "eV in a cell of twice the area": 4.01}}], "U = E(q+1) + E(q−1) − 2E(q), in eV, by q": {"+2": {"HSE06": 0.65, "HISS": 0.69, "TASK": 0.37, "r²SCAN": 0.62}, "+1": {"HSE06": 2.6, "HISS": 2.56, "TASK": 3.02, "r²SCAN": 2.62}, "0": {"HSE06": 0.69, "HISS": 1.05, "TASK": 0.47, "r²SCAN": 0.64}, "−1": {"HSE06": 1.8, "HISS": 1.57, "TASK": 1.96, "r²SCAN": 1.69}, "−2": {"HSE06": -0.31, "HISS": -0.15, "TASK": -0.36, "r²SCAN": -0.13}}, "charge_states": [{"charge": "+3", "formation_energy_eV": {"HSE06": 2.86, "HISS": 2.43, "r²SCAN": 3.86}, "in_HSE06": {"net_spin_moment_mu_B": 0, "atoms": [{"atom": "N283", "bonds_angstrom": {"C14": 1.231, "C10": 1.532, "C15": 1.537}, "bond_angles_degrees": [110.5, 111.7, 133.0], "iao_charge": -0.04}, {"atom": "C14", "bonds_angstrom": {"N283": 1.231, "C43": 1.281}, "bond_angles_degrees": [168.4], "iao_charge": 0.33, "iao_charge_in_the_clean_stack": -0.57}, {"atom": "Si18", "bonds_angstrom": {"O271": 1.828, "C4": 1.839, "C33": 1.849, "C3": 1.855}, "bond_angles_degrees": [90.4, 108.9, 110.4, 112.4, 115.9, 118.1], "iao_charge": 1.2, "iao_charge_in_the_clean_stack": 1.04}, {"atom": "Si25", "bonds_angstrom": {"C13": 1.839, "C9": 1.84, "C40": 1.868, "O271": 1.881}, "bond_angles_degrees": [96.4, 107.9, 110.6, 110.7, 115.5, 115.7], "iao_charge": 1.21, "iao_charge_in_the_clean_stack": 1.05}, {"atom": "O271", "bonds_angstrom": {"Si18": 1.828, "Si214": 1.837, "Si25": 1.881}, "bond_angles_degrees": [105.1, 113.8, 114.1], "iao_charge": -0.81, "iao_charge_in_the_clean_stack": -0.67}], "new_bonds_angstrom": {"C10–N283": 1.53, "C14–C43": 1.28, "C14–N283": 1.23, "C15–N283": 1.54, "Si18–O271": 1.83, "Si25–O271": 1.88}, "broken_bonds_angstrom": {"C14–Si18": 3.44, "C14–Si25": 3.47, "C14–O271": 3.09}, "largest_move_of_a_host_atom_angstrom": {"within 5 Å": 2.38, "beyond": 0.42}, "localised_orbitals": [{"eV": 0.78, "spin": "both", "filling": 0.0, "share_on_the_near_atoms": 0.69, "largest_shares": {"C14": 0.37, "C43": 0.13, "Si56": 0.06, "Si59": 0.06}}, {"eV": 1.69, "spin": "both", "filling": 0.0, "share_on_the_near_atoms": 0.65, "largest_shares": {"C14": 0.23, "N283": 0.14, "C43": 0.07, "Si57": 0.06}}], "included_correction_for_periodic_images_eV": 0.89, "near_atoms_angstrom": {"C15": [-0.15, -0.35, -0.06], "Si29": [-1.31, 1.03, 0.62], "Si30": [1.65, 0.07, 0.72], "N283": [-0.83, -1.65, 0.38], "Si204": [-0.2, -0.31, -1.94], "C14": [-0.53, -1.93, 1.54], "O282": [1.18, 0.45, -2.31], "C1": [2.1, 1.78, 0.11], "O233": [-1.42, 0.55, -2.46], "C6": [-0.75, 2.79, 0.1], "C44": [-1.26, 0.95, 2.54], "C12": [-3.02, 0.51, 0.13], "O262": [-0.71, -1.84, -2.37], "C45": [1.69, 0.13, 2.6], "C4": [2.94, -1.14, 0.12], "C10": [-2.12, -2.35, -0.06], "H186": [-3.04, 0.52, -0.97], "Si198": [2.14, 1.67, -1.76], "C43": [-0.4, -2.04, 2.81], "O271": [1.34, -3.67, -0.2], "Si18": [2.69, -2.86, 0.73], "C33": [2.56, -2.82, 2.58], "C13": [1.36, 4.71, 0.19], "Si214": [2.09, -4.12, -1.82], "Si25": [0.55, -5.12, 0.7], "C9": [-1.17, -5.4, 0.09], "C40": [0.49, -4.98, 2.56], "C3": [3.9, -4.12, 0.13]}}, "change of HSE06's formation energy in a cell of twice the area, eV": 0.04}, {"charge": "+2", "formation_energy_eV": {"HSE06": 1.47, "HISS": 1.21, "r²SCAN": 2.09}, "in_HSE06": {"net_spin_moment_mu_B": 1, "atoms": [{"atom": "N283", "bonds_angstrom": {"C14": 1.317, "C43": 1.391}, "bond_angles_degrees": [124.3], "iao_charge": -0.24}, {"atom": "C14", "bonds_angstrom": {"N283": 1.317, "C15": 1.47, "C10": 1.47}, "bond_angles_degrees": [113.9, 114.9, 131.1], "iao_charge": 0.31, "iao_charge_in_the_clean_stack": -0.57}, {"atom": "Si18", "bonds_angstrom": {"O271": 1.835, "C4": 1.843, "C33": 1.851, "C3": 1.869}, "bond_angles_degrees": [88.8, 108.8, 110.9, 111.4, 114.9, 121.2], "iao_charge": 1.2, "iao_charge_in_the_clean_stack": 1.04}, {"atom": "Si25", "bonds_angstrom": {"C9": 1.842, "C13": 1.854, "C40": 1.867, "O271": 1.891}, "bond_angles_degrees": [94.4, 108.2, 109.8, 111.0, 114.6, 118.6], "iao_charge": 1.21, "iao_charge_in_the_clean_stack": 1.05}, {"atom": "O271", "bonds_angstrom": {"Si214": 1.785, "Si18": 1.835, "Si25": 1.891}, "bond_angles_degrees": [107.2, 111.5, 116.4], "iao_charge": -0.81, "iao_charge_in_the_clean_stack": -0.67}], "new_bonds_angstrom": {"C10–C14": 1.47, "C14–C15": 1.47, "C14–N283": 1.32, "Si18–O271": 1.83, "Si25–O271": 1.89, "C43–N283": 1.39}, "broken_bonds_angstrom": {"C14–Si18": 3.68, "C14–Si25": 3.7, "C14–O271": 3.05}, "largest_move_of_a_host_atom_angstrom": {"within 5 Å": 2.35, "beyond": 0.4}, "hirshfeld_spins": {"N283": 0.49, "C43": 0.13}, "hyperfine_couplings_MHz": [{"atom": "N283", "isotope": "N-14", "isotropic": 32.9, "principal_values": [-0.1, 2.3, 96.4]}, {"atom": "Si56", "isotope": "Si-29", "isotropic": -59.5, "principal_values": [-78.0, -50.5, -49.9]}, {"atom": "Si59", "isotope": "Si-29", "isotropic": -54.2, "principal_values": [-72.3, -45.4, -44.9]}, {"atom": "C15", "isotope": "C-13", "isotropic": 42.5, "principal_values": [36.6, 37.7, 53.2]}], "localised_orbitals": [{"eV": 1.05, "spin": "down", "filling": 0.0, "share_on_the_near_atoms": 0.82, "largest_shares": {"N283": 0.42, "C43": 0.13}}, {"eV": 1.76, "spin": "up", "filling": 0.0, "share_on_the_near_atoms": 0.67, "largest_shares": {"C14": 0.35, "N283": 0.08, "C10": 0.06, "C15": 0.06}}, {"eV": 1.78, "spin": "down", "filling": 0.0, "share_on_the_near_atoms": 0.67, "largest_shares": {"C14": 0.35, "N283": 0.09, "C10": 0.06, "C15": 0.06}}], "included_correction_for_periodic_images_eV": 0.41, "near_atoms_angstrom": {"C15": [-0.17, -0.41, -0.02], "Si29": [-1.32, 1.02, 0.63], "Si30": [1.63, 0.07, 0.74], "C14": [-0.81, -1.66, 0.41], "Si204": [-0.24, -0.29, -1.9], "O282": [1.17, 0.44, -2.26], "N283": [-0.17, -2.27, 1.39], "C1": [2.1, 1.78, 0.14], "O233": [-1.43, 0.62, -2.42], "C6": [-0.75, 2.79, 0.1], "C44": [-1.26, 0.96, 2.54], "C12": [-3.03, 0.52, 0.13], "C10": [-2.05, -2.32, -0.04], "O262": [-0.75, -1.78, -2.42], "C45": [1.69, 0.13, 2.62], "C4": [2.94, -1.13, 0.13], "Si198": [2.13, 1.66, -1.73], "H186": [-3.06, 0.53, -0.96], "C43": [-0.4, -2.04, 2.74], "O271": [1.37, -3.69, -0.26], "Si18": [2.65, -2.85, 0.74], "C33": [2.56, -2.82, 2.59], "C13": [1.35, 4.72, 0.2], "Si214": [2.12, -4.14, -1.82], "Si25": [0.54, -5.09, 0.71], "C9": [-1.17, -5.39, 0.1], "C40": [0.49, -4.97, 2.57], "C3": [3.89, -4.11, 0.14]}}, "change of HSE06's formation energy in a cell of twice the area, eV": 0.0, "higher_forms_without_the_electronic_search": {"r²SCAN": [{"eV_higher": 0.36, "net_spin_moment_mu_B": 1, "new_bonds_angstrom": {"C10–C14": 1.3, "C10–C15": 1.52, "C10–N283": 1.51, "C14–C43": 1.39, "Si18–O271": 1.83, "Si23–N283": 2.07, "Si25–O271": 1.89, "Si26–N283": 1.89, "Si196–N283": 1.82}, "broken_bonds_angstrom": {"C10–Si23": 2.96, "C10–Si26": 2.62, "C10–Si196": 2.8, "C14–Si18": 3.36, "C14–Si25": 3.09, "C14–O271": 2.93}}, {"eV_higher": 0.52, "net_spin_moment_mu_B": 1, "new_bonds_angstrom": {"C10–N283": 1.39, "C14–C15": 1.49, "C14–C43": 1.48, "C14–N283": 1.3, "Si18–O271": 1.85, "Si25–O271": 1.89}, "broken_bonds_angstrom": {"C14–Si18": 3.35, "C14–Si25": 3.65, "C14–O271": 3.06}}, {"eV_higher": 1.61, "net_spin_moment_mu_B": 1, "new_bonds_angstrom": {"C10–N283": 1.53, "C14–C43": 1.37, "C14–N283": 1.27, "C15–N283": 1.53, "Si18–O271": 1.84, "Si25–O271": 1.9}, "broken_bonds_angstrom": {"C14–Si18": 3.37, "C14–Si25": 3.11, "C14–O271": 2.9}}]}}, {"charge": "+1", "formation_energy_eV": {"HSE06": 0.73, "HISS": 0.67, "r²SCAN": 0.94}, "in_HSE06": {"net_spin_moment_mu_B": 0, "atoms": [{"atom": "N283", "bonds_angstrom": {"Si204": 1.751, "Si29": 1.761, "Si30": 1.791}, "bond_angles_degrees": [109.1, 114.8, 119.2], "iao_charge": -1.07}, {"atom": "C15", "bonds_angstrom": {"C14": 1.505, "C10": 1.521, "C43": 1.524}, "bond_angles_degrees": [115.6, 119.9, 122.0], "iao_charge": 0.18, "iao_charge_in_the_clean_stack": -1.12}, {"atom": "Si29", "bonds_angstrom": {"N283": 1.761, "C12": 1.866, "C44": 1.91, "C6": 1.936}, "bond_angles_degrees": [103.3, 107.4, 107.9, 109.7, 112.5, 115.9], "iao_charge": 1.15, "iao_charge_in_the_clean_stack": 1.05}, {"atom": "Si30", "bonds_angstrom": {"N283": 1.791, "C1": 1.859, "C4": 1.874, "C45": 1.879}, "bond_angles_degrees": [104.6, 105.5, 109.2, 109.6, 113.7, 114.3], "iao_charge": 1.18, "iao_charge_in_the_clean_stack": 1.08}, {"atom": "Si204", "bonds_angstrom": {"O233": 1.595, "O282": 1.628, "O262": 1.644, "N283": 1.751}, "bond_angles_degrees": [98.6, 102.2, 107.2, 112.0, 113.1, 123.7], "iao_charge": 1.74, "iao_charge_in_the_clean_stack": 1.67}], "new_bonds_angstrom": {"C10–C15": 1.52, "C14–C15": 1.51, "C15–C43": 1.52, "Si29–N283": 1.76, "Si30–N283": 1.79, "Si204–N283": 1.75}, "broken_bonds_angstrom": {"C15–Si29": 3.56, "C15–Si30": 3.45, "C15–Si204": 3.53}, "largest_move_of_a_host_atom_angstrom": {"within 5 Å": 2.34, "beyond": 0.17}, "localised_orbitals": [{"eV": 2.14, "spin": "both", "filling": 0.0, "share_on_the_near_atoms": 0.58, "largest_shares": {"C15": 0.34, "C14": 0.06, "Si25": 0.06, "C10": 0.05}}], "included_correction_for_periodic_images_eV": 0.1, "near_atoms_angstrom": {"N283": [0.0, -0.04, 0.01], "Si29": [-1.26, 1.03, 0.63], "Si204": [-0.17, -0.16, -1.73], "Si30": [1.62, 0.21, 0.72], "O282": [1.24, 0.48, -2.25], "C15": [-0.55, -2.46, 0.92], "O233": [-1.34, 0.77, -2.29], "O262": [-0.75, -1.61, -2.23], "C1": [2.12, 1.91, 0.15], "C6": [-0.79, 2.83, 0.12], "C44": [-1.28, 0.94, 2.54], "C12": [-2.97, 0.47, 0.16], "C45": [1.64, 0.16, 2.59], "C4": [2.91, -1.03, 0.17], "C10": [-1.9, -2.47, 0.22], "H186": [-3.03, 0.46, -0.93], "C14": [0.65, -3.15, 0.34], "C43": [-0.47, -2.12, 2.4], "Si198": [2.15, 1.74, -1.72]}}, "change of HSE06's formation energy in a cell of twice the area, eV": -0.12, "higher_forms_without_the_electronic_search": {"r²SCAN": [{"eV_higher": 1.26, "net_spin_moment_mu_B": 0, "new_bonds_angstrom": {"C10–C14": 1.5, "C14–C15": 1.52, "C14–N283": 1.3, "Si18–O271": 1.84, "Si25–O271": 1.9, "C43–N283": 1.45}, "broken_bonds_angstrom": {"C14–Si18": 3.69, "C14–Si25": 3.57, "C14–O271": 2.99}}, {"eV_higher": 3.1, "net_spin_moment_mu_B": 0, "new_bonds_angstrom": {"C10–N283": 1.51, "C14–C43": 1.44, "C14–N283": 1.31, "C15–N283": 1.53, "Si18–O271": 1.83, "Si25–O271": 1.91}, "broken_bonds_angstrom": {"C14–Si18": 3.34, "C14–Si25": 2.79, "C14–O271": 2.78}}, {"eV_higher": 3.23, "net_spin_moment_mu_B": 0, "new_bonds_angstrom": {"C10–C14": 1.45, "C14–N283": 1.33, "C15–N283": 1.53, "Si18–O271": 1.84, "Si25–O271": 1.93, "C43–N283": 1.57}, "broken_bonds_angstrom": {"C14–Si18": 3.55, "C14–Si25": 2.63, "C14–O271": 2.66}}, {"eV_higher": 3.46, "net_spin_moment_mu_B": 0, "new_bonds_angstrom": {"C10–N283": 1.65, "C14–N283": 1.77, "C15–N283": 1.64, "C43–N283": 1.67}}]}}, {"charge": "0", "formation_energy_eV": {"HSE06": 2.59, "HISS": 2.7, "r²SCAN": 2.41}, "in_HSE06": {"net_spin_moment_mu_B": 1, "atoms": [{"atom": "N283", "bonds_angstrom": {"Si204": 1.736, "Si29": 1.749, "Si30": 1.781}, "bond_angles_degrees": [110.3, 116.0, 119.9], "iao_charge": -1.08}, {"atom": "C15", "bonds_angstrom": {"C43": 1.555, "C14": 1.556, "C10": 1.562}, "bond_angles_degrees": [116.0, 119.7, 122.2], "iao_charge": -0.03, "iao_charge_in_the_clean_stack": -1.12}, {"atom": "Si29", "bonds_angstrom": {"N283": 1.749, "C12": 1.866, "C44": 1.912, "C6": 1.932}, "bond_angles_degrees": [103.2, 106.5, 107.6, 110.3, 113.1, 116.1], "iao_charge": 1.16, "iao_charge_in_the_clean_stack": 1.05}, {"atom": "Si30", "bonds_angstrom": {"N283": 1.781, "C1": 1.859, "C4": 1.872, "C45": 1.882}, "bond_angles_degrees": [103.3, 105.3, 108.7, 109.4, 114.5, 115.4], "iao_charge": 1.18, "iao_charge_in_the_clean_stack": 1.08}, {"atom": "Si204", "bonds_angstrom": {"O233": 1.601, "O282": 1.634, "O262": 1.644, "N283": 1.736}, "bond_angles_degrees": [98.0, 102.0, 106.3, 111.5, 115.0, 123.7], "iao_charge": 1.74, "iao_charge_in_the_clean_stack": 1.67}], "new_bonds_angstrom": {"C10–C15": 1.56, "C14–C15": 1.56, "C15–C43": 1.55, "Si29–N283": 1.75, "Si30–N283": 1.78, "Si204–N283": 1.74}, "broken_bonds_angstrom": {"C15–Si29": 3.61, "C15–Si30": 3.47, "C15–Si204": 3.56}, "largest_move_of_a_host_atom_angstrom": {"within 5 Å": 2.38, "beyond": 0.21}, "hirshfeld_spins": {"C15": 0.47}, "hyperfine_couplings_MHz": [{"atom": "C15", "isotope": "C-13", "isotropic": 116.9, "principal_values": [51.8, 52.2, 246.7]}, {"atom": "Si25", "isotope": "Si-29", "isotropic": -100.2, "principal_values": [-111.6, -95.1, -93.9]}, {"atom": "Si23", "isotope": "Si-29", "isotropic": -64.6, "principal_values": [-71.9, -61.7, -60.2]}, {"atom": "Si56", "isotope": "Si-29", "isotropic": -58.3, "principal_values": [-65.6, -55.3, -54.0]}], "localised_orbitals": [{"eV": 1.6, "spin": "up", "filling": 1.0, "share_on_the_near_atoms": 0.5, "largest_shares": {"C15": 0.37, "C14": 0.07, "C10": 0.06, "C43": 0.06}}], "included_correction_for_periodic_images_eV": 0.0, "near_atoms_angstrom": {"N283": [0.0, 0.0, 0.0], "Si204": [-0.17, -0.17, -1.72], "Si29": [-1.26, 1.03, 0.63], "Si30": [1.62, 0.21, 0.72], "O282": [1.24, 0.47, -2.26], "C15": [-0.56, -2.49, 0.95], "O233": [-1.33, 0.77, -2.29], "O262": [-0.77, -1.61, -2.22], "C1": [2.12, 1.91, 0.15], "C6": [-0.79, 2.84, 0.13], "C44": [-1.28, 0.95, 2.54], "C12": [-2.98, 0.47, 0.17], "C45": [1.65, 0.17, 2.6], "C4": [2.9, -1.04, 0.18], "C10": [-1.95, -2.49, 0.23], "H186": [-3.03, 0.47, -0.92], "Si198": [2.14, 1.73, -1.71], "C43": [-0.47, -2.11, 2.45], "C14": [0.68, -3.21, 0.35]}}, "change of HSE06's formation energy in a cell of twice the area, eV": -0.11, "higher_forms_without_the_electronic_search": {"r²SCAN": [{"eV_higher": 1.05, "net_spin_moment_mu_B": 1, "new_bonds_angstrom": {"C10–C14": 1.63, "C14–C15": 1.68, "C14–C43": 1.64, "C14–N283": 1.52, "Si18–O271": 1.78, "Si18–N283": 1.91, "Si25–N283": 1.88}, "broken_bonds_angstrom": {"C14–Si18": 3.04, "C14–Si25": 3.07, "C14–O271": 3.19}}, {"eV_higher": 1.6, "net_spin_moment_mu_B": 1, "new_bonds_angstrom": {"C10–C14": 1.53, "C14–C15": 1.53, "C14–N283": 1.39, "Si18–O271": 1.88, "Si25–O271": 1.9, "C43–N283": 1.52}, "broken_bonds_angstrom": {"C14–Si18": 3.26, "C14–Si25": 3.41, "C14–O271": 2.89}}, {"eV_higher": 2.27, "net_spin_moment_mu_B": 1, "new_bonds_angstrom": {"C10–C15": 1.52, "C14–C15": 1.45, "C14–C43": 1.63, "C15–N283": 1.59, "Si18–O271": 1.79, "Si29–N283": 1.9, "Si30–N283": 2.06, "Si204–N283": 1.82}, "broken_bonds_angstrom": {"C14–O271": 2.44, "C15–Si29": 2.96, "C15–Si30": 3.09, "C15–Si204": 2.7}}, {"eV_higher": 3.2, "net_spin_moment_mu_B": 1, "new_bonds_angstrom": {"C10–N283": 1.5, "C14–C43": 1.51, "C14–N283": 1.38, "C15–N283": 1.53, "Si18–O271": 1.78, "Si25–O271": 2.14}, "broken_bonds_angstrom": {"C14–Si18": 2.82, "C14–O271": 2.55}}, {"eV_higher": 3.26, "net_spin_moment_mu_B": 1, "new_bonds_angstrom": {"C10–N283": 1.49, "C14–C43": 1.61, "C14–N283": 1.43, "C15–N283": 1.5, "Si18–O271": 1.79}, "broken_bonds_angstrom": {"C14–O271": 2.42}}, {"eV_higher": 3.37, "net_spin_moment_mu_B": 1, "new_bonds_angstrom": {"C10–N283": 1.57, "C14–N283": 1.53, "C15–N283": 1.57}}, {"eV_higher": 3.47, "net_spin_moment_mu_B": 1, "new_bonds_angstrom": {"C10–N283": 1.57, "C15–N283": 1.56, "C43–N283": 1.58}}, {"eV_higher": 3.5, "net_spin_moment_mu_B": 1, "new_bonds_angstrom": {"C10–N283": 1.59, "C14–N283": 1.57, "C43–N283": 1.57}}, {"eV_higher": 4.8, "net_spin_moment_mu_B": 1, "new_bonds_angstrom": {"C10–N283": 1.51, "C14–Si214": 1.89, "C15–N283": 1.52, "C43–N283": 1.52, "Si195–O228": 1.79, "Si196–O271": 1.63}, "broken_bonds_angstrom": {"Si196–O228": 2.78, "Si214–O271": 2.4}}]}}, {"charge": "−1", "formation_energy_eV": {"HSE06": 5.14, "HISS": 5.77, "r²SCAN": 4.52}, "in_HSE06": {"net_spin_moment_mu_B": 0, "atoms": [{"atom": "N283", "bonds_angstrom": {"C14": 1.503, "Si25": 1.763, "Si18": 1.841}, "bond_angles_degrees": [109.1, 121.7, 126.3], "iao_charge": -0.81}, {"atom": "C14", "bonds_angstrom": {"N283": 1.503, "C43": 1.618, "C10": 1.648, "C15": 1.703}, "bond_angles_degrees": [104.4, 105.9, 110.0, 110.8, 112.9, 112.9], "iao_charge": 0.2, "iao_charge_in_the_clean_stack": -0.57}, {"atom": "Si18", "bonds_angstrom": {"O271": 1.748, "N283": 1.841, "C4": 1.885, "C3": 1.971, "C33": 2.205}, "iao_charge": 1.22, "iao_charge_in_the_clean_stack": 1.04}, {"atom": "Si25", "bonds_angstrom": {"N283": 1.763, "C9": 1.85, "C40": 1.86, "C13": 1.957}, "bond_angles_degrees": [103.3, 104.2, 105.7, 109.9, 110.4, 122.8], "iao_charge": 1.17, "iao_charge_in_the_clean_stack": 1.05}, {"atom": "O271", "bonds_angstrom": {"Si214": 1.584, "Si18": 1.748}, "bond_angles_degrees": [119.4], "iao_charge": -0.94, "iao_charge_in_the_clean_stack": -0.67}], "new_bonds_angstrom": {"C10–C14": 1.65, "C14–C15": 1.7, "C14–C43": 1.62, "C14–N283": 1.5, "Si18–O271": 1.75, "Si18–N283": 1.84, "Si25–N283": 1.76}, "broken_bonds_angstrom": {"C14–Si18": 2.92, "C14–Si25": 2.92, "C14–O271": 3.37}, "largest_move_of_a_host_atom_angstrom": {"within 5 Å": 1.95, "beyond": 0.32}, "localised_orbitals": [{"eV": 0.88, "spin": "both", "filling": 1.0, "share_on_the_near_atoms": 0.83, "largest_shares": {"N283": 0.45, "C33": 0.1, "O271": 0.07}}], "included_correction_for_periodic_images_eV": 0.1, "near_atoms_angstrom": {"C15": [-0.11, -0.52, 0.23], "Si204": [-0.16, -0.4, -1.65], "Si29": [-1.3, 0.94, 0.69], "Si30": [1.61, 0.16, 0.81], "C14": [-0.52, -2.04, 0.88], "O282": [1.18, 0.45, -2.12], "O233": [-1.32, 0.56, -2.27], "C1": [2.04, 1.91, 0.21], "C6": [-0.81, 2.8, 0.13], "O262": [-0.71, -1.83, -2.25], "C44": [-1.33, 1.0, 2.6], "C4": [2.93, -0.96, 0.18], "C12": [-3.04, 0.49, 0.2], "C45": [1.64, 0.21, 2.67], "C10": [-2.0, -2.42, 0.24], "Si198": [2.08, 1.75, -1.64], "N283": [0.48, -3.11, 0.55], "C43": [-0.53, -1.97, 2.49], "H186": [-3.06, 0.49, -0.89], "Si18": [2.27, -2.72, 0.34], "O271": [1.89, -2.8, -1.36], "C33": [2.49, -2.75, 2.54], "Si25": [0.3, -4.84, 0.84], "C13": [1.18, 4.93, 0.23], "Si214": [2.36, -4.05, -2.21], "C3": [3.71, -4.04, 0.05], "C9": [-1.34, -5.43, 0.21], "C40": [0.35, -4.97, 2.7]}}, "change of HSE06's formation energy in a cell of twice the area, eV": -0.03, "higher_forms_without_the_electronic_search": {"r²SCAN": [{"eV_higher": 0.66, "net_spin_moment_mu_B": 0, "new_bonds_angstrom": {"C10–C15": 1.6, "C14–C15": 1.58, "C15–C43": 1.6, "Si29–N283": 1.75, "Si30–N283": 1.78, "Si204–N283": 1.73}, "broken_bonds_angstrom": {"C15–Si29": 3.79, "C15–Si30": 3.67, "C15–Si204": 3.74}}, {"eV_higher": 1.99, "net_spin_moment_mu_B": 0, "new_bonds_angstrom": {"C10–C14": 1.53, "C14–C15": 1.5, "C14–N283": 1.3, "Si18–Si25": 2.55, "Si18–O271": 1.79, "C43–N283": 1.46}, "broken_bonds_angstrom": {"C14–Si18": 3.27, "C14–Si25": 3.61, "C14–O271": 3.0}}, {"eV_higher": 2.31, "net_spin_moment_mu_B": 0, "new_bonds_angstrom": {"C10–N283": 1.5, "C14–C15": 1.64, "C14–C43": 1.6, "C14–N283": 1.42, "Si18–O271": 1.91, "Si25–O271": 1.88, "Si25–N283": 1.95}, "broken_bonds_angstrom": {"C14–Si18": 2.41, "C14–Si25": 2.83, "C14–O271": 2.69}}, {"eV_higher": 2.49, "net_spin_moment_mu_B": 0, "new_bonds_angstrom": {"C10–C14": 1.57, "C14–C15": 1.56, "C14–N283": 1.48, "Si18–O271": 1.89, "Si25–O271": 1.91, "C43–N283": 1.49}, "broken_bonds_angstrom": {"C14–Si18": 3.42, "C14–Si25": 3.61, "C14–O271": 3.21}}, {"eV_higher": 2.64, "net_spin_moment_mu_B": 0, "new_bonds_angstrom": {"C10–C15": 1.52, "C14–C15": 1.47, "C14–C43": 1.64, "Si18–O271": 1.8, "Si29–N283": 1.71, "Si30–N283": 1.77, "Si204–N283": 1.84}, "broken_bonds_angstrom": {"C14–O271": 2.41, "C15–Si29": 3.3, "C15–Si30": 3.27}}, {"eV_higher": 2.68, "net_spin_moment_mu_B": 0, "new_bonds_angstrom": {"C10–N283": 1.51, "C14–C43": 1.62, "C14–N283": 1.41, "C15–N283": 1.52, "Si18–O271": 1.78}, "broken_bonds_angstrom": {"C14–O271": 2.47}}, {"eV_higher": 3.26, "net_spin_moment_mu_B": 0, "new_bonds_angstrom": {"C10–N283": 1.54, "C14–N283": 1.45, "C15–N283": 1.55}}, {"eV_higher": 3.58, "net_spin_moment_mu_B": 0, "new_bonds_angstrom": {"C10–N283": 1.56, "C14–N283": 1.55, "C43–N283": 1.54}}, {"eV_higher": 3.68, "net_spin_moment_mu_B": 0, "new_bonds_angstrom": {"C14–N283": 1.57, "C15–N283": 1.55, "C43–N283": 1.53}}, {"eV_higher": 3.87, "net_spin_moment_mu_B": 0, "new_bonds_angstrom": {"C10–N283": 1.55, "C14–Si214": 1.88, "C15–N283": 1.58, "C43–N283": 1.55, "Si195–O228": 1.78, "Si196–O271": 1.63}, "broken_bonds_angstrom": {"Si196–O228": 2.8, "Si214–O271": 2.38}}, {"eV_higher": 4.01, "net_spin_moment_mu_B": 0, "new_bonds_angstrom": {"C10–N283": 1.55, "C15–N283": 1.54, "C43–N283": 1.56}}]}}, {"charge": "−2", "formation_energy_eV": {"HSE06": 9.49, "HISS": 10.42, "r²SCAN": 8.32}, "in_HSE06": {"net_spin_moment_mu_B": 1, "atoms": [{"atom": "N283", "bonds_angstrom": {"C14": 1.419, "Si25": 1.738, "Si18": 1.853}, "bond_angles_degrees": [111.6, 112.7, 130.4], "iao_charge": -0.77}, {"atom": "C14", "bonds_angstrom": {"N283": 1.419, "C43": 1.531, "C10": 1.566}, "bond_angles_degrees": [115.6, 120.7, 122.1], "iao_charge": 0.09, "iao_charge_in_the_clean_stack": -0.57}, {"atom": "Si18", "bonds_angstrom": {"O271": 1.742, "N283": 1.853, "C4": 1.896, "C3": 1.984, "C33": 2.183}, "iao_charge": 1.22, "iao_charge_in_the_clean_stack": 1.04}, {"atom": "Si25", "bonds_angstrom": {"N283": 1.738, "C9": 1.845, "C40": 1.864, "C13": 1.919}, "bond_angles_degrees": [101.0, 106.7, 107.4, 109.8, 110.4, 121.1], "iao_charge": 1.18, "iao_charge_in_the_clean_stack": 1.05}, {"atom": "O271", "bonds_angstrom": {"Si214": 1.579, "Si18": 1.742}, "bond_angles_degrees": [119.9], "iao_charge": -0.93, "iao_charge_in_the_clean_stack": -0.67}], "new_bonds_angstrom": {"C10–C14": 1.57, "C14–C43": 1.53, "C14–N283": 1.42, "Si18–O271": 1.74, "Si18–N283": 1.85, "Si25–N283": 1.74}, "broken_bonds_angstrom": {"C14–Si18": 2.98, "C14–Si25": 2.62, "C14–O271": 3.47}, "largest_move_of_a_host_atom_angstrom": {"within 5 Å": 1.89, "beyond": 0.31}, "hirshfeld_spins": {"C14": 0.41, "N283": 0.08}, "hyperfine_couplings_MHz": [{"atom": "C14", "isotope": "C-13", "isotropic": 119.6, "principal_values": [60.0, 60.8, 238.0]}, {"atom": "Si25", "isotope": "Si-29", "isotropic": -85.5, "principal_values": [-92.3, -82.3, -82.1]}, {"atom": "Si23", "isotope": "Si-29", "isotropic": -55.9, "principal_values": [-60.1, -54.3, -53.2]}, {"atom": "Si56", "isotope": "Si-29", "isotropic": -24.4, "principal_values": [-30.6, -22.0, -20.7]}], "localised_orbitals": [{"eV": 1.19, "spin": "down", "filling": 1.0, "share_on_the_near_atoms": 0.79, "largest_shares": {"N283": 0.38, "C33": 0.12}}, {"eV": 1.8, "spin": "up", "filling": 1.0, "share_on_the_near_atoms": 0.65, "largest_shares": {"C15": 0.41, "C6": 0.07}}, {"eV": 1.96, "spin": "down", "filling": 1.0, "share_on_the_near_atoms": 0.64, "largest_shares": {"C15": 0.49}}, {"eV": 3.2, "spin": "up", "filling": 1.0, "share_on_the_near_atoms": 0.74, "largest_shares": {"C14": 0.32, "C15": 0.1, "N283": 0.08}}], "included_correction_for_periodic_images_eV": 0.43, "near_atoms_angstrom": {"C15": [-0.03, -0.12, 0.09], "Si204": [-0.13, -0.25, -1.67], "Si29": [-1.26, 1.02, 0.65], "Si30": [1.6, 0.23, 0.76], "O282": [1.22, 0.52, -2.28], "O233": [-1.33, 0.59, -2.38], "C14": [-0.64, -2.51, 1.09], "C1": [2.1, 1.96, 0.19], "O262": [-0.67, -1.76, -2.19], "C6": [-0.82, 2.88, 0.15], "C12": [-3.02, 0.5, 0.2], "C4": [2.92, -0.95, 0.18], "C44": [-1.33, 0.99, 2.6], "C45": [1.64, 0.2, 2.65], "C10": [-1.99, -2.48, 0.31], "H186": [-3.04, 0.49, -0.89], "Si198": [2.1, 1.77, -1.67], "N283": [0.48, -3.23, 0.6], "C43": [-0.54, -2.06, 2.55], "Si18": [2.24, -2.71, 0.38], "O271": [1.84, -2.81, -1.31], "C33": [2.49, -2.77, 2.55], "Si25": [0.31, -4.94, 0.87], "C13": [1.2, 4.91, 0.24], "Si214": [2.35, -4.03, -2.17], "C3": [3.7, -4.02, 0.07], "C9": [-1.36, -5.43, 0.24], "C40": [0.35, -5.01, 2.73]}}, "change of HSE06's formation energy in a cell of twice the area, eV": -0.02, "higher_forms_without_the_electronic_search": {"HSE06": [{"eV_higher": 0.08, "net_spin_moment_mu_B": 1, "new_bonds_angstrom": {"C10–C14": 1.55, "C14–C15": 1.56, "C14–C43": 1.56, "Si18–O271": 1.74, "Si18–N283": 1.66, "Si25–N283": 1.62}, "broken_bonds_angstrom": {"C14–Si18": 3.46, "C14–Si25": 3.55, "C14–O271": 3.96, "Si18–C33": 2.46}}], "r²SCAN": [{"eV_higher": 1.14, "net_spin_moment_mu_B": 1, "new_bonds_angstrom": {"C10–C14": 1.53, "C14–C15": 1.52, "C14–N283": 1.37, "Si18–Si25": 2.45, "Si18–O271": 1.8, "C43–N283": 1.51}, "broken_bonds_angstrom": {"C14–Si18": 3.18, "C14–Si25": 3.53, "C14–O271": 2.97}}, {"eV_higher": 1.63, "net_spin_moment_mu_B": 1, "new_bonds_angstrom": {"C10–C14": 1.58, "C14–C15": 1.56, "C14–N283": 1.47, "Si18–O271": 1.78, "Si18–N283": 2.17, "C43–N283": 1.5}, "broken_bonds_angstrom": {"C14–Si18": 3.31, "C14–Si25": 3.69, "C14–O271": 3.19}}]}}, {"charge": "−3", "formation_energy_eV": {"HSE06": 13.53, "HISS": 14.93, "r²SCAN": 11.98}, "in_HSE06": {"net_spin_moment_mu_B": 0, "atoms": [{"atom": "N283", "bonds_angstrom": {"C14": 1.453, "Si25": 1.724, "Si18": 1.804}, "bond_angles_degrees": [98.4, 115.3, 139.2], "iao_charge": -0.8}, {"atom": "C14", "bonds_angstrom": {"N283": 1.453, "C43": 1.564, "C10": 1.628, "Si56": 2.129}, "bond_angles_degrees": [57.8, 109.8, 115.8, 118.8, 119.5, 120.0], "iao_charge": -0.15, "iao_charge_in_the_clean_stack": -0.57}, {"atom": "Si18", "bonds_angstrom": {"O271": 1.749, "N283": 1.804, "C4": 1.897, "C3": 1.994, "C33": 2.217}, "iao_charge": 1.23, "iao_charge_in_the_clean_stack": 1.04}, {"atom": "Si25", "bonds_angstrom": {"N283": 1.724, "C9": 1.849, "C40": 1.861, "C13": 1.94}, "bond_angles_degrees": [101.7, 105.8, 108.7, 109.2, 111.1, 120.1], "iao_charge": 1.19, "iao_charge_in_the_clean_stack": 1.05}, {"atom": "O271", "bonds_angstrom": {"Si214": 1.576, "Si18": 1.749}, "bond_angles_degrees": [119.3], "iao_charge": -0.94, "iao_charge_in_the_clean_stack": -0.67}], "new_bonds_angstrom": {"C10–C14": 1.63, "C14–C43": 1.56, "C14–Si56": 2.13, "C14–N283": 1.45, "Si18–O271": 1.75, "Si18–N283": 1.8, "Si25–N283": 1.72}, "broken_bonds_angstrom": {"C14–Si18": 3.05, "C14–Si25": 2.41, "C14–O271": 3.63}, "largest_move_of_a_host_atom_angstrom": {"within 5 Å": 1.93, "beyond": 0.32}, "localised_orbitals": [{"eV": 1.73, "spin": "both", "filling": 1.0, "share_on_the_near_atoms": 0.78, "largest_shares": {"N283": 0.34, "C33": 0.14, "C10": 0.05}}, {"eV": 2.48, "spin": "both", "filling": 1.0, "share_on_the_near_atoms": 0.62, "largest_shares": {"C15": 0.53}}, {"eV": 3.18, "spin": "both", "filling": 1.0, "share_on_the_near_atoms": 0.74, "largest_shares": {"C14": 0.29, "N283": 0.1, "C43": 0.07, "Si56": 0.07}}], "included_correction_for_periodic_images_eV": 0.88, "near_atoms_angstrom": {"C15": [-0.02, -0.11, 0.09], "Si204": [-0.12, -0.26, -1.66], "Si29": [-1.26, 1.01, 0.66], "Si30": [1.59, 0.22, 0.76], "O282": [1.23, 0.51, -2.29], "O233": [-1.32, 0.59, -2.38], "C1": [2.1, 1.95, 0.19], "O262": [-0.68, -1.75, -2.19], "C6": [-0.82, 2.87, 0.16], "C12": [-3.02, 0.51, 0.21], "C4": [2.91, -0.95, 0.18], "C44": [-1.33, 1.0, 2.6], "C14": [-0.7, -2.78, 1.24], "C45": [1.65, 0.21, 2.66], "C10": [-2.0, -2.48, 0.31], "H186": [-3.04, 0.49, -0.88], "Si198": [2.1, 1.76, -1.67], "C43": [-0.51, -2.02, 2.6], "N283": [0.52, -3.25, 0.61], "Si18": [2.22, -2.71, 0.36], "O271": [1.85, -2.8, -1.34], "C33": [2.49, -2.76, 2.56], "Si56": [-0.95, -3.74, 3.12], "Si25": [0.31, -4.93, 0.87], "C13": [1.21, 4.89, 0.24], "Si214": [2.35, -4.04, -2.18], "C3": [3.7, -4.02, 0.08], "C9": [-1.35, -5.45, 0.23], "C40": [0.36, -5.03, 2.73]}}, "change of HSE06's formation energy in a cell of twice the area, eV": -0.06, "higher_forms_without_the_electronic_search": {"r²SCAN": [{"eV_higher": 0.6, "net_spin_moment_mu_B": 0, "new_bonds_angstrom": {"C10–C14": 1.56, "C14–C15": 1.56, "C14–N283": 1.27, "Si18–Si25": 2.46, "Si18–O271": 1.81, "Si18–N283": 2.0, "Si25–N283": 2.16, "C43–Si88": 2.14}, "broken_bonds_angstrom": {"C14–Si18": 2.99, "C14–Si25": 3.22, "C14–O271": 2.94}}, {"eV_higher": 1.16, "net_spin_moment_mu_B": 0, "new_bonds_angstrom": {"C10–C14": 1.58, "C14–C15": 1.56, "C14–Si57": 2.27, "C14–N283": 1.45, "Si18–Si25": 2.43, "Si18–O271": 1.81, "Si18–N283": 2.21, "C43–N283": 1.49}, "broken_bonds_angstrom": {"C14–Si18": 3.34, "C14–Si25": 3.74, "C14–O271": 3.3}}]}}], "to_add_to_HSE06's_formation_energies_eV": {"with Si from 4H-SiC that is in equilibrium with the element C": -0.55}, "charges_tried_and_not_held": {"r²SCAN": {"+4": "a hole lay in the stack's own filled states, wholly or in part"}}, "agreement_of_the_functionals": {"formation_energies_of_one_sign": "7 of 7"}, "run_times": ["r²SCAN relaxation in our DFT code (282 atoms): 48 s on 16 vCPUs (AMD EPYC).", "search of the defect's forms with the learned potential PET-MAD, 2 runs (282 atoms): 437 to 486 s each on 16 vCPUs (AMD EPYC, Intel Xeon).", "r²SCAN single point with a search for lower states in our DFT code (282 atoms): 100 s on 16 vCPUs (AMD EPYC).", "r²SCAN rough single points on the proposed forms in our DFT code, 5 runs (282 atoms): 62 to 209 s each on 16 vCPUs (AMD EPYC 9755, Intel Xeon 6975P-C, Intel Xeon Platinum 8259CL, Intel Xeon Platinum 8488C).", "r²SCAN relaxation in our DFT code, 67 runs (282 atoms): 10 to 40 s each on one H100.", "relaxations with a learned potential, and not DFT, 10 runs (282 atoms): 8 to 17 s each on one shared H100.", "r²SCAN single point with a search for lower states in our DFT code, 10 runs (282 atoms): 11 to 21 s each on one H100.", "HSE06 relaxation in our DFT code (282 atoms): 221 s on 16 vCPUs (AMD EPYC).", "HSE06 single point with a search for lower states in our DFT code (282 atoms): 29 s on one H200.", "HSE06 relaxation in our DFT code, 15 runs (282 to 564 atoms): 15 to 93 s each on one H100.", "HSE06 single point with a search for lower states in our DFT code, 15 runs (282 atoms): 30 to 47 s each on one H100.", "HISS single point with a search for lower states in our DFT code, 7 runs (282 atoms): 45 to 91 s each on one H100.", "HISS single point with a search for lower states in our DFT code (282 atoms): 53 s on one H200.", "TASK single point with a search for lower states in our DFT code, 7 runs (282 atoms): 11 to 16 s each on one H100.", "TASK single point with a search for lower states in our DFT code (282 atoms): 84 s on 16 vCPUs (AMD EPYC).", "HSE06 relaxation in our DFT code (564 atoms): 32 s on one H200."]}